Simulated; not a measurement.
{"material": "amorphous SiO₂/largely crystalline HfO₂ with an oxide layer of 50% Al and 50% Ce, at 10.9×10¹⁴ cations/cm²", "family": "thinner and thicker dipole layers between amorphous silica and largely crystalline hafnia", "design": {"dopant": "Al", "codopant": "Ce", "share": 50, "cations": 12}, "added_cations_1e14_per_cm2": {"Al": 5.44, "Ce": 5.44}, "method": "Learned potentials made this structure. NEP89 quenched the two films, and PET-MAD relaxed them, and then, with every mass set to 25 u, melted the middle of the stack at 5000 K, held it at 3200 K for 4.5 ps, cooled it to 1400 K in 9 ps and then to 100 K, and relaxed it. r²SCAN at 500 eV (PAW, Γ point, dipole correction) then relaxed it for up to 12 steps, towards 0.12 eV/Å. Atoms tagged 0 stayed where the potentials put them, and those tagged 2 moved as one body. The undoped stacks' and crystalline oxides' values were calculated beforehand in the DFT code, with the same PAW files. A threshold shift is the vacuum step of a blank, which is the same stack with a layer of HfO₂, less this stack's. The blank's layer has as many cations as this one. What HSE06 adds to the blank is taken from a blank with eight. No cell was tested for whether bonds still join the silica to the hafnia.", "check_against_measurements": "At this dose the method failed its check. With La, Al and Y, mean shifts from the blank were 0.37 V off, where predicting no shift gives 0.29, though the three came out in the measured order. From the stack with no layer, which wasn't the check's zero, they were 0.20 V off. The measured values were interpolated or scaled from other doses, and the other elements and quantities are unchecked at this one. Measured with Al alone, in other stacks: +40 mV for each 10¹⁴/cm² (Suarez-Segovia et al., IEEE Electron Device Letters), and +0.12 V for 0.56 nm of its oxide (Zheng et al., IEEE Transactions on Electron Devices, 2022). No measured shift was compared for Ce.", "limits": "There is no silicon channel, gate metal or fixed charge, and the layer was put at the interface by hand. The potentials have no explicit long-range electrostatics. PET-MAD's energies favour large dipoles more than r²SCAN's do, so it probably exaggerates differences between layers. The slab's free faces can set its gap. The melt's height is fixed by an assumed volume for each oxide, which the added thickness mostly repeats.", "note": "This is one small glass. Its step scatters from glass to glass by 0.6 to 1.2 V, depending on the layer, so only the mean of many is a prediction. A state's shares are as the DFT code divides it among the atoms, and another division would give other shares.", "zero_of_the_shifts": "The blank only adds HfO₂ to HfO₂, which should shift nothing, yet its vacuum step lies 0.41 ± 0.05 V from that of the stack with no layer, for an unknown cause. So the zero of these shifts is unsure by about that much, and those from the blank were mostly more negative than the measured ones.", "threshold_shift_of_all_cells_V": {"mean": -0.475, "standard_error": 0.065, "cells": 122, "mean_from_the_stack_with_no_layer": -0.058}, "r2SCAN": {"vacuum_step_hafnia_less_silica_eV": -1.145, "slab_gap_eV": 1.454, "highest_filled_state_shares": {"Si": 0.0, "O": 0.96, "Hf": 0.04, "Al": 0.0, "Ce": 0.0}, "lowest_empty_state_shares": {"Si": 0.0, "O": 0.04, "Hf": 0.0, "Al": 0.0, "Ce": 0.96}, "threshold_shift_V": -0.608, "largest_force_left_eV_per_angstrom": 0.053, "dopants": {"Al": {"effective_coordination_number": 4.14, "oxygen_bond_angstrom": 1.788, "share_of_its_oxygens_on_Si": 0.38, "share_of_its_oxygens_on_Hf": 0.43}, "Ce": {"effective_coordination_number": 4.98, "oxygen_bond_angstrom": 2.227, "share_of_its_oxygens_on_Si": 0.38, "share_of_its_oxygens_on_Hf": 0.38}}, "Si_O_Si_bridges": 40, "oxygens_on_one_Si": 17, "O_O_bonds": 0}, "structure_from_the_learned_potentials": {"cell_angstrom": [10.5, 10.5, 30.0], "elements": "Si O O O O O O O O O Si O Si O O Si Si Si O O O O Si O O O O O Si O O Si O O O Si Si O O O O O O O O Si O Si O O Si Si Si O Si Si Si Si O O Si O O Si O O O Si O O Si O O O Hf Hf Hf O O Hf Hf O O O O Hf O O O Hf O O Hf O O O Hf O O Hf Hf Hf O Hf O O O O Hf O Hf O O O Hf Hf O O O O Hf O Hf O Hf O O O O Hf O O O O O O O Hf O O O O Hf Hf O O Al Ce O O Al O O Ce Al O O O O O O Al Ce Ce O Ce Al O O Al O O Ce O O O O", "tags": "101111111000101100001001001001001111110001001000101111111000110011000111211211111111222211121212121221211221222221112122212122121222112111211222111111111111111111111111111111111", "positions_angstrom": [[6.376, 3.973, 11.297], [1.604, 3.578, 8.522], [8.95, 1.492, 9.749], [3.6, 1.112, 10.358], [6.438, 5.047, 12.484], [7.958, 9.624, 9.705], [7.143, 0.763, 11.542], [6.024, 4.684, 9.912], [5.378, 9.639, 10.524], [5.848, 6.997, 8.884], [1.526, 3.075, 6.988], [8.261, 9.441, 5.257], [8.368, 1.785, 11.26], [1.726, 1.472, 6.923], [0.568, 7.418, 14.505], [10.124, 6.651, 10.251], [8.939, 3.014, 5.904], [4.393, 4.19, 6.93], [9.164, 0.213, 7.38], [5.529, 4.785, 5.872], [2.943, 2.259, 12.728], [5.599, 0.946, 6.086], [9.341, 0.075, 5.763], [10.088, 7.074, 11.846], [7.541, 5.536, 7.442], [2.897, 3.779, 6.325], [3.258, 5.231, 13.533], [0.413, 10.182, 5.501], [8.28, 0.438, 8.701], [0.763, 3.392, 13.874], [4.138, 5.215, 8.163], [7.196, 8.347, 5.89], [2.918, 3.782, 10.638], [7.141, 8.731, 12.213], [0.583, 7.711, 9.476], [0.681, 7.775, 12.87], [1.372, 9.108, 9.336], [3.908, 0.624, 18.752], [1.435, 9.415, 7.741], [3.192, 10.084, 5.853], [8.231, 4.339, 5.2], [9.389, 1.557, 12.512], [5.116, 2.912, 7.626], [6.744, 0.899, 8.416], [8.62, 6.67, 9.532], [7.1, 5.345, 5.882], [7.702, 2.66, 6.927], [7.386, 6.855, 8.386], [2.919, 9.095, 9.861], [7.171, 6.848, 5.202], [1.359, 3.876, 10.07], [4.907, 5.792, 9.47], [3.699, 2.496, 11.279], [7.826, 3.291, 11.249], [4.121, 10.154, 9.675], [7.018, 5.247, 13.978], [6.921, 9.766, 10.976], [1.708, 10.411, 6.484], [7.702, 8.119, 7.419], [9.097, 1.572, 5.112], [4.22, 2.474, 18.804], [8.234, 4.247, 14.302], [4.488, 10.1, 8.082], [6.295, 1.896, 7.224], [0.677, 10.259, 10.238], [0.276, 9.382, 12.988], [5.653, 8.899, 5.907], [4.717, 10.113, 6.473], [10.487, 3.394, 6.414], [0.684, 2.643, 10.857], [6.328, 8.013, 13.436], [3.981, 6.243, 10.657], [4.699, 5.967, 24.888], [1.483, 4.643, 18.982], [3.959, 5.568, 15.615], [6.137, 9.47, 23.361], [9.879, 2.248, 18.594], [5.036, 5.96, 17.364], [8.901, 5.919, 21.04], [7.544, 0.689, 20.821], [2.544, 7.736, 20.749], [3.698, 2.299, 20.456], [6.556, 2.456, 21.274], [5.6, 2.568, 17.861], [2.257, 5.969, 24.837], [0.887, 2.469, 23.356], [9.949, 9.468, 24.888], [5.023, 0.72, 23.07], [6.285, 9.39, 21.19], [5.087, 5.94, 19.561], [6.635, 0.272, 19.081], [10.272, 7.719, 23.073], [5.048, 9.407, 19.385], [5.024, 7.718, 23.075], [5.488, 9.148, 17.256], [10.273, 4.22, 23.072], [10.331, 9.337, 19.408], [2.257, 2.469, 24.829], [6.326, 6.086, 21.256], [8.803, 4.217, 24.465], [6.14, 2.468, 23.366], [7.94, 4.039, 20.78], [9.949, 5.968, 24.888], [7.762, 7.636, 20.74], [1.036, 9.502, 21.153], [5.023, 4.217, 23.074], [2.298, 0.716, 22.874], [1.944, 5.814, 16.582], [0.888, 5.969, 23.362], [2.257, 9.472, 24.835], [3.551, 4.216, 24.462], [7.508, 2.471, 24.844], [7.551, 4.214, 22.881], [3.951, 7.686, 19.256], [2.546, 4.163, 20.686], [10.412, 5.952, 19.627], [7.55, 0.724, 22.881], [1.273, 2.508, 21.222], [7.55, 7.718, 22.88], [4.698, 9.468, 24.885], [3.551, 0.717, 24.46], [9.168, 7.572, 19.098], [6.137, 5.967, 23.364], [3.563, 9.574, 20.846], [3.552, 7.717, 24.463], [7.508, 9.472, 24.835], [1.143, 7.703, 19.296], [2.301, 4.22, 22.876], [6.491, 7.61, 19.155], [8.802, 7.718, 24.464], [9.951, 2.467, 24.885], [10.272, 0.718, 23.07], [8.851, 9.517, 20.757], [7.72, 5.228, 16.97], [4.698, 2.466, 24.888], [4.135, 4.178, 19.258], [0.63, 0.816, 15.112], [2.359, 0.758, 20.681], [7.508, 5.97, 24.837], [9.44, 4.18, 19.263], [8.222, 2.534, 17.391], [2.3, 7.718, 22.879], [0.888, 9.469, 23.36], [8.803, 0.718, 24.464], [2.862, 2.652, 17.859], [8.426, 0.766, 15.253], [1.695, 7.454, 15.941], [7.259, 0.369, 17.018], [4.955, 7.352, 13.021], [6.755, 4.544, 19.295], [3.588, 6.551, 12.316], [3.615, 0.009, 15.688], [7.373, 6.874, 14.107], [2.159, 0.732, 16.85], [1.877, 4.085, 17.236], [5.989, 8.977, 14.707], [5.784, 5.085, 15.008], [1.075, 8.99, 16.656], [9.265, 0.256, 18.195], [2.97, 3.749, 15.608], [3.455, 7.639, 15.55], [6.958, 3.777, 17.722], [6.998, 7.102, 16.914], [0.904, 0.908, 11.993], [1.101, 5.917, 21.244], [9.635, 2.718, 14.88], [4.554, 9.047, 15.723], [0.438, 5.214, 10.208], [5.229, 2.864, 11.577], [2.501, 3.646, 13.867], [0.472, 2.946, 16.974], [8.317, 8.829, 16.468], [9.915, 9.549, 15.16], [3.592, 5.933, 20.996], [8.926, 2.094, 20.424], [2.158, 7.534, 12.366], [1.04, 0.686, 19.063]]}, "structure_after_r2SCAN": {"cell_angstrom": [10.5, 10.5, 30.0], "elements": "Si O O O O O O O O O Si O Si O O Si Si Si O O O O Si O O O O O Si O O Si O O O Si Si O O O O O O O O Si O Si O O Si Si Si O Si Si Si Si O O Si O O Si O O O Si O O Si O O O Hf Hf Hf O O Hf Hf O O O O Hf O O O Hf O O Hf O O O Hf O O Hf Hf Hf O Hf O O O O Hf O Hf O O O Hf Hf O O O O Hf O Hf O Hf O O O O Hf O O O O O O O Hf O O O O Hf Hf O O Al Ce O O Al O O Ce Al O O O O O O Al Ce Ce O Ce Al O O Al O O Ce O O O O", "tags": "101111111000101100001001001001001111110001001000101111111000110011000111211211111111222211121212121221211221222221112122212122121222112111211222111111111111111111111111111111111", "positions_angstrom": [[6.33, 3.984, 11.243], [1.604, 3.578, 8.522], [8.936, 1.494, 9.739], [3.591, 1.131, 10.308], [6.383, 5.169, 12.317], [7.959, 9.609, 9.68], [7.16, 0.688, 11.564], [5.966, 4.646, 9.843], [5.352, 9.654, 10.514], [5.848, 6.997, 8.884], [1.526, 3.075, 6.988], [8.261, 9.441, 5.257], [8.325, 1.767, 11.23], [1.726, 1.472, 6.923], [0.398, 7.5, 14.381], [10.095, 6.626, 10.211], [8.939, 3.014, 5.904], [4.393, 4.19, 6.93], [9.164, 0.213, 7.38], [5.529, 4.785, 5.872], [2.898, 2.25, 12.66], [5.599, 0.946, 6.086], [9.341, 0.075, 5.763], [9.979, 6.985, 11.807], [7.541, 5.536, 7.442], [2.897, 3.779, 6.325], [3.062, 5.287, 13.272], [0.413, 10.182, 5.501], [8.28, 0.438, 8.701], [0.661, 3.492, 13.605], [4.138, 5.215, 8.163], [7.196, 8.347, 5.89], [2.907, 3.803, 10.627], [7.068, 8.569, 12.082], [0.564, 7.714, 9.489], [0.533, 7.798, 12.754], [1.36, 9.108, 9.327], [3.695, 0.67, 18.349], [1.435, 9.415, 7.741], [3.192, 10.084, 5.853], [8.231, 4.339, 5.2], [9.386, 1.584, 12.443], [5.116, 2.912, 7.626], [6.744, 0.899, 8.416], [8.606, 6.652, 9.509], [7.1, 5.345, 5.882], [7.702, 2.66, 6.927], [7.386, 6.855, 8.386], [2.898, 9.112, 9.873], [7.171, 6.848, 5.202], [1.352, 3.877, 10.055], [4.896, 5.805, 9.44], [3.687, 2.5, 11.235], [7.759, 3.261, 11.209], [4.102, 10.164, 9.656], [6.802, 5.202, 13.886], [6.904, 9.719, 10.932], [1.708, 10.411, 6.484], [7.702, 8.119, 7.419], [9.097, 1.572, 5.112], [4.033, 2.527, 18.386], [8.099, 4.27, 14.035], [4.488, 10.1, 8.082], [6.295, 1.896, 7.224], [0.658, 10.28, 10.19], [0.032, 9.374, 12.77], [5.653, 8.899, 5.907], [4.717, 10.113, 6.473], [10.487, 3.394, 6.414], [0.687, 2.623, 10.806], [6.159, 8.007, 13.315], [3.918, 6.312, 10.556], [4.514, 5.992, 24.412], [1.248, 4.633, 18.58], [3.82, 5.682, 15.288], [5.952, 9.496, 22.885], [9.665, 2.302, 18.177], [4.977, 6.114, 16.932], [8.729, 5.988, 20.587], [7.395, 0.741, 20.365], [2.334, 7.771, 20.28], [3.546, 2.365, 20.038], [6.37, 2.505, 20.774], [5.382, 2.603, 17.395], [2.072, 5.994, 24.361], [0.702, 2.495, 22.88], [9.764, 9.494, 24.412], [4.838, 0.745, 22.594], [6.135, 9.445, 20.75], [4.881, 6.0, 19.108], [6.427, 0.366, 18.654], [10.086, 7.745, 22.597], [4.867, 9.461, 18.994], [4.839, 7.744, 22.599], [5.318, 9.253, 16.904], [10.088, 4.245, 22.596], [10.187, 9.371, 18.832], [2.072, 2.495, 24.353], [6.178, 6.043, 20.776], [8.618, 4.243, 23.989], [5.955, 2.494, 22.89], [7.676, 4.132, 20.292], [9.764, 5.994, 24.412], [7.608, 7.697, 20.309], [0.857, 9.525, 20.626], [4.838, 4.243, 22.598], [2.114, 0.742, 22.398], [1.818, 5.896, 16.315], [0.703, 5.995, 22.886], [2.072, 9.498, 24.359], [3.366, 4.242, 23.986], [7.323, 2.497, 24.368], [7.366, 4.24, 22.405], [3.735, 7.751, 18.793], [2.359, 4.202, 20.248], [10.205, 5.962, 19.176], [7.366, 0.75, 22.405], [1.096, 2.534, 20.745], [7.365, 7.744, 22.404], [4.513, 9.494, 24.409], [3.366, 0.743, 23.984], [8.915, 7.54, 18.503], [5.952, 5.993, 22.888], [3.384, 9.608, 20.429], [3.367, 7.743, 23.987], [7.322, 9.498, 24.359], [0.922, 7.687, 18.821], [2.116, 4.246, 22.4], [6.269, 7.704, 18.809], [8.617, 7.744, 23.988], [9.766, 2.493, 24.409], [10.086, 0.744, 22.594], [8.683, 9.534, 20.174], [7.583, 5.249, 16.431], [4.513, 2.492, 24.412], [3.92, 4.245, 18.759], [0.537, 0.855, 14.715], [2.184, 0.798, 20.225], [7.323, 5.995, 24.361], [9.183, 4.236, 18.798], [7.998, 2.607, 16.959], [2.115, 7.744, 22.403], [0.703, 9.494, 22.884], [8.618, 0.744, 23.988], [2.627, 2.662, 17.511], [8.266, 0.855, 14.888], [1.527, 7.564, 15.799], [6.975, 0.496, 16.584], [4.766, 7.298, 13.025], [6.542, 4.642, 18.746], [3.415, 6.632, 12.156], [3.448, 0.096, 15.311], [7.055, 6.85, 14.152], [1.984, 0.8, 16.487], [1.72, 4.138, 16.871], [5.804, 9.175, 14.371], [5.528, 4.716, 14.744], [0.82, 9.091, 16.501], [9.074, 0.338, 17.667], [2.836, 3.858, 15.363], [3.246, 7.765, 15.323], [6.712, 3.856, 17.179], [7.061, 7.168, 16.752], [0.912, 0.901, 11.956], [0.92, 5.95, 20.778], [9.504, 2.799, 14.59], [4.381, 9.13, 15.403], [0.433, 5.21, 10.177], [5.204, 2.869, 11.584], [2.381, 3.702, 13.646], [0.299, 3.006, 16.572], [8.078, 8.97, 16.066], [9.701, 9.656, 14.869], [3.409, 5.982, 20.537], [8.756, 2.148, 19.991], [2.023, 7.665, 12.243], [0.83, 0.728, 18.619]]}, "run_times": ["melt and quench of 2 cells with the learned potential PET-MAD, 64 runs (177 atoms): 2,208 to 4,843 s each on 4 vCPUs (AMD EPYC, Intel Xeon).", "r²SCAN relaxation, 127 runs (177 atoms): 506 to 12,526 s each on 16 vCPUs (AMD EPYC, Intel Xeon).", "HSE06 single point, 4 runs (177 atoms): 598 to 713 s each on 16 vCPUs (AMD EPYC).", "r²SCAN relaxation, with no result as it passed its time limit: 21,604 s on 16 vCPUs (AMD EPYC)."]}